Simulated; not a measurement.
{"formula": "Sr2FeCuSn4", "space_group": "Amm2", "property": "electric field gradients and quadrupole couplings", "method": {"name": "r²SCAN", "program": "dft", "known_error": "In our tests on 74 crystals, none a known magnet or with a U, 83 quadrupole couplings lay typically 10% from the measured ones, but small ones can be far off, and in four salts with nearly degenerate d orbitals Fe's Mössbauer splittings were mostly 1.6 to 3 times too large."}, "notes": ["The gradients are for atoms at rest. Vzz is the tensor's principal value of largest size. A coupling is the size of eQVzz/h, for the isotope's tabulated quadrupole moment Q (Stone, IAEA, INDC(NDS)-0833, 2021). A site's number counts its element's sites in the structure's order.", "Spin–orbit coupling is left out, which can move the gradients at and beside Sn. In our tests it moved some heavy elements' by next to nothing, and Bi's in Bi₂Se₃ by over half.", "The gradients are those of the magnetic state, whose order, uneven filling of the orbitals or slight distortion can give a site a gradient or an asymmetry that the structure's symmetry forbids. Where it makes a site's atoms differ, the largest is given. An NQR line leaves out the hyperfine field of that order, which would split it.", "The remaining notes are on the crystal's structure and ground state.", "r²SCAN puts the magnetic metals Cr, Fe and Co too low in energy beside many of their compounds, so one that has been made can seem unstable, most of all where that element is among its competing phases.", "r²SCAN can give a metal moments that are too large, or that the real one lacks, and can choose the wrong order."], "caution": "Some of these results are doubtful; see the notes after them.", "values": {"sites": {"Sr1": {"Vzz_1e21_V_per_m2": -1.9, "asymmetry": 0.81, "isotope": "87Sr", "quadrupole_coupling_size_MHz": 14.0, "highest_NQR_line_MHz": 2.21}, "Sr2": {"Vzz_1e21_V_per_m2": 2.25, "asymmetry": 0.75, "isotope": "87Sr", "quadrupole_coupling_size_MHz": 16.6, "highest_NQR_line_MHz": 2.63}, "Fe": {"Vzz_1e21_V_per_m2": 3.77, "asymmetry": 0.66}, "Cu": {"Vzz_1e21_V_per_m2": -1.33, "asymmetry": 0.95, "Vzz_axis": "along c (towards a neighbouring Sn)", "isotope": "63Cu", "quadrupole_coupling_size_MHz": 7.05, "highest_NQR_line_MHz": 4.02}, "Sn1": {"Vzz_1e21_V_per_m2": -15.3, "asymmetry": 0.54}, "Sn2": {"Vzz_1e21_V_per_m2": 9.79, "asymmetry": 0.3}, "Sn3": {"Vzz_1e21_V_per_m2": 9.17, "asymmetry": 0.3}, "Sn4": {"Vzz_1e21_V_per_m2": -18.4, "asymmetry": 0.87}}}, "structure": {"cell": {"a": 4.539, "b": 4.688, "c": 19.43}, "sites": [["Sr", "2a", 0, 0, 0], ["Sr", "2b", 0.5, 0, 0.2151], ["Fe", "2a", 0, 0, 0.7881], ["Cu", "2b", 0.5, 0, 0.4343], ["Sn", "2a", 0, 0, 0.3599], ["Sn", "2a", 0, 0, 0.6542], ["Sn", "2b", 0.5, 0, 0.5659], ["Sn", "2b", 0.5, 0, 0.8605]], "relaxed_in": "r²SCAN", "starting_structure": "a calculated one from the Open Quantum Materials Database"}, "ground_state": {"method": "r²SCAN", "program": "dft", "energy_above_hull_meV_per_atom": 96, "magnetic_order": "antiferromagnetic"}, "notes_on_the_results": {"notes": ["By Löwdin's projections, Cu's d orbitals hold 9.75 electrons, and dxy + dx²−y² − (dxz + dyz)/2 − dz² is −0.01, with z along the axis of Vzz. These counts move charge from anions to cations, so they compare only between sites with like neighbours, and to about 0.03 electron. A positive imbalance makes Vzz more positive, but uneven p orbitals, which aren't counted, often outweigh it.", "At Sr1, Sr2, Fe, Sn1, Sn2, Sn3 and Sn4, a coarser mesh of k-points may change the gradient by up to a quarter, or by 0.04 × 10²¹ V/m² where it is small.", "Where the asymmetry is near 1, Vzz's sign and axis say little."]}, "run_times": {"this_property": ["r²SCAN single point with electric field gradients, 2 runs (16 atoms, spin-polarised): 2.4 min (210 k-points) and 4.7 min (480 k-points) on 16 vCPUs (Intel Xeon).", "r²SCAN single point (16 atoms, 280 k-points, spin-polarised): 3.6 min on 16 vCPUs (Intel Xeon).", "Together these used 2.9 vCPU-hours."]}}